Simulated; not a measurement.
{"formula": "BaErCuS3", "space_group": "Cmcm", "property": "Seebeck coefficient against doping and temperature", "of": {"carriers": "holes"}, "method": {"name": "Boltzmann equation at a constant relaxation time, on r²SCAN's bands with spin–orbit coupling", "program": "VASP 6.6.1 and BoltzTraP2 26.3.1", "known_error": "In our only tests with gaps over 1 eV in r²SCAN, on three oxides and TiCoSb, whose gaps reach 2.2 eV, it fell short of all 14 measured coefficients, typically by a third."}, "notes": ["The bands are VASP's, with its own PAW files, since our DFT code can't give spin–orbit coupling with the PAW files that we made to hold 4f in the core. So their gap without the coupling can differ from the ground state's.", "BoltzTraP2 interpolated the bands from 172 k-points that symmetry leaves distinct, and misses further points near the edges by about 1 meV.", "Each mass is that of one parabolic band with as many holes and the same conductivity or Seebeck coefficient.", "The values without an axis are for grains of all orientations side by side.", "While one sign of carrier conducts, the coefficient depends on how the relaxation time changes with energy, and not on its length. The second set of values has scattering in proportion to the density of states, which in doped crystals missed measurements by more, nearly always falling short, and sometimes had the wrong sign.", "Doping only moves the Fermi level in the static crystal's bands, which is crude at 10²¹ per cm³. Phonon drag and polarons are left out, and whether the crystal can be so doped or so heated isn't calculated.", "The remaining notes are on the crystal's structure and ground state.", "Er is calculated as trivalent, with its 4f electrons held in the core, so their moment and levels are left out. Its PAW file is pslibrary's, regenerated with an added f projector that was set by agreement with VASP.", "r²SCAN puts Cu's and Ag's filled d levels too high, so such a compound's gap is typically 0.6 to 1.1 eV too narrow, and can close."], "caution": "The crystal's structure or ground state is in some doubt; see the notes after the results.", "values": {"net_doping_per_cm3": [1e+18, 1e+19, 1e+20, 1e+21], "seebeck_coefficient_microvolt_per_K": {"300 K": [505, 311, 148, 67], "600 K": [642, 444, 259, 115], "900 K": [714, 519, 325, 153]}, "seebeck_coefficient_with_scattering_by_density_of_states_microvolt_per_K": {"300 K": [428, 235, 70, 16], "600 K": [537, 340, 154, 33], "900 K": [604, 413, 221, 64]}, "seebeck_coefficient_by_axis_microvolt_per_K": {"a": {"300 K": [495, 301, 136, 68], "600 K": [630, 434, 250, 120], "900 K": [712, 517, 324, 160]}, "b": {"300 K": [506, 312, 147, 80], "600 K": [648, 451, 267, 127], "900 K": [722, 527, 333, 159]}, "c": {"300 K": [532, 338, 178, 60], "600 K": [661, 464, 273, 101], "900 K": [715, 518, 322, 136]}}, "conductivity_over_relaxation_time_1e18_per_ohm_m_s": {"300 K": [0.028, 0.28, 2.4, 17], "600 K": [0.021, 0.21, 2.0, 15], "900 K": [0.016, 0.16, 1.5, 12]}, "conductivity_over_relaxation_time_by_axis_1e18_per_ohm_m_s": {"a": {"300 K": [0.054, 0.53, 4.4, 25], "600 K": [0.036, 0.36, 3.3, 23], "900 K": [0.026, 0.26, 2.5, 20]}, "b": {"300 K": [0.012, 0.12, 1.1, 7.6], "600 K": [0.0092, 0.091, 0.87, 7.0], "900 K": [0.0072, 0.072, 0.7, 5.9]}, "c": {"300 K": [0.019, 0.19, 1.9, 18], "600 K": [0.017, 0.17, 1.7, 14], "900 K": [0.014, 0.14, 1.3, 11]}}, "undoped_seebeck_coefficient_microvolt_per_K": {"900 K": -421}, "undoped_seebeck_coefficient_with_scattering_by_density_of_states_microvolt_per_K": {"900 K": -735}, "undoped_seebeck_coefficient_by_axis_microvolt_per_K": {"a": {"900 K": -428}, "b": {"900 K": -567}, "c": {"900 K": -260}}, "undoped_conductivity_over_relaxation_time_1e18_per_ohm_m_s": {"900 K": 0.0012}, "undoped_conductivity_over_relaxation_time_by_axis_1e18_per_ohm_m_s": {"a": {"900 K": 0.0019}, "b": {"900 K": 0.00075}, "c": {"900 K": 0.00076}}, "undoped_carriers_of_each_sign_per_cm3": {"900 K": 1.8e+16}, "fermi_level_below_the_valence_band_top_eV": {"300 K": [-0.09, -0.02, 0.06, 0.2], "600 K": [-0.25, -0.13, 0.0, 0.17], "900 K": [-0.44, -0.26, -0.08, 0.13]}, "conductivity_mass_in_electron_masses": {"300 K": [0.99, 1.0, 1.2, 1.7], "600 K": [1.4, 1.4, 1.4, 1.9], "900 K": [1.8, 1.8, 1.8, 2.3]}, "seebeck_mass_in_electron_masses": {"300 K": [1.1, 1.1, 1.3, 2.3], "600 K": [1.6, 1.6, 1.7, 2.1], "900 K": [1.9, 1.9, 1.9, 2.1]}, "highest_power_factor_over_relaxation_time_1e10_W_per_m_K2_s": {"300 K": 8.1, "600 K": 20, "900 K": 29}, "doping_at_that_power_factor_per_cm3": {"300 K": 7e+20, "600 K": 7e+20, "900 K": 9e+20}, "seebeck_coefficient_at_that_power_factor_microvolt_per_K": {"300 K": 79, "600 K": 137, "900 K": 163}, "with_a_coefficient_of_at_least_100_microvolt_per_K": {"highest_power_factor_over_relaxation_time_1e10_W_per_m_K2_s": {"300 K": 7.2}, "doping_at_that_power_factor_per_cm3": {"300 K": 4e+20}, "seebeck_coefficient_at_that_power_factor_microvolt_per_K": {"300 K": 100}}, "gap_of_these_bands_eV": 1.39}, "structure": {"cell": {"a": 3.984, "b": 13.522, "c": 10.139}, "sites": [["Ba", "4c", 0, 0.256, 0.25], ["Er", "4a", 0, 0, 0], ["Cu", "4c", 0, 0.5322, 0.25], ["S", "4c", 0, 0.9351, 0.25], ["S", "8f", 0, 0.3696, 0.562]], "relaxed_in": "r²SCAN", "starting_structure": "a calculated one from the Materials Project"}, "ground_state": {"method": "r²SCAN", "program": "our DFT code", "energy_above_hull_meV_per_atom": 0, "magnetic_order_without_4f_moments": "none"}, "notes_on_the_results": {"notes": ["The bands have a gap of 1.39 eV, against a gap of 1.40 eV without spin–orbit coupling. The 4f electrons of Er are held in the core. That leaves out their moments, which would scatter the carriers, and their levels, which may lie in the gap and trap them.", "Within 0.3 eV of their top, the valence bands have maxima at Γ (one valley), at Γ (one valley, 0.11 eV lower) and at Γ (one valley, 0.17 eV lower).", "The undoped values hang on the gap, and the coefficient above all on the assumption that electrons and holes have the same relaxation time. At 900 K they hold only for a perfect crystal, since a real one's defects can outnumber so few carriers. At 300 and 600 K the gap is too wide for the sums to give them.", "The highest power factor is sought among the dopings of 10¹⁷ to 10²¹ per cm³ that give the coefficient the carriers' own sign, and leave the Fermi level within 0.5 eV of the gap. At 300 K its coefficient is under 100 μV/K in size, so the carriers' own conduction of heat would leave a poor thermoelectric.", "The remaining notes are on the crystal's structure and ground state.", "Learned potentials relaxed some other structures of this formula and put them higher, and DFT didn't calculate them, so one may still be lower."]}, "run_times": {"this_property": ["VASP, r²SCAN single point, 2 runs (12 atoms): 91 s (24 k-points, light settings) and 4.7 min (96 k-points) on 4 vCPUs.", "VASP, r²SCAN single point with band energies (12 atoms, 48 k-points, bands at 96 k-points): 5.4 min on 16 vCPUs (AMD EPYC).", "VASP, r²SCAN+SOC single point with band energies, 3 runs (12 atoms, 48 k-points): from 18 min (bands at 34 k-points) to 48 min (bands at 85 k-points) on 16 vCPUs, summing to 91 min.", "BoltzTraP2, band interpolation and Boltzmann transport (12 atoms, 18 bands, 172 irreducible k-points): 4 s on 4 vCPUs (AMD EPYC).", "BoltzTraP2, band interpolation and search for valleys (12 atoms, 18 bands, 172 irreducible k-points): 2 s on 4 vCPUs (AMD EPYC).", "Together these used 26 vCPU-hours."]}}